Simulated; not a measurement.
{"formula": "NbNi3", "space_group": "Pmmn", "property": "relaxed structure and ground state", "method": {"name": "HSEsol", "program": "dft", "in_general": "The crystal is relaxed with density functional theory in a plane-wave PAW code, using HSEsol, a hybrid of PBEsol with a quarter of exact exchange at short range, with spin. DFT starts from a learned potential's guess (PET-MAD or PET-OMat) where that lies near the starting structure, and from the starting structure too where the guess goes far. A few collinear magnetic orders are tried wherever a moment survives, and the relaxation keeps the starting symmetry unless such an order lowers it. All this is at 0 K, for perfectly ordered crystals, without zero-point energy, spin–orbit coupling, a Hubbard U or long-range dispersion forces. Here r²SCAN relaxes each crystal first and searches its magnetic orders. HSEsol then relaxes it again on a coarser k-mesh, and its energy is corrected to the usual mesh by the change that r²SCAN shows between the two. In HSE06, where we tested it, that leaves an error of about 2 meV per atom in an insulator, and up to 20 in a metal. Where both functionals give a crystal no moments and a gap of over 0.15 eV, and r²SCAN shows that the coarser mesh displaces its structure, that is corrected in the same way.", "caveats": ["Elemental Ni's magnetic order and energy are in doubt, since its d orbitals have several states. In our tests in HSE06, a ferromagnet of lower symmetry lay 0.05 eV per atom below the cubic one that was compared.", "HSEsol keeps HSE06's screening length, which HSE06's authors chose partly by its agreement with 13 solids' measured band gaps."]}, "notes": ["HSEsol began from r²SCAN's result, and ran on a coarser k-mesh. Its energy is corrected to the usual mesh by the change that r²SCAN shows between the two, which in a metal leaves it uncertain by 5 to 20 meV per atom.", "Elemental Ni's magnetic order and energy are in doubt, since its d orbitals have several states. In our tests in HSE06, a ferromagnet of lower symmetry lay 0.05 eV per atom below the cubic one that was compared."], "structure": {"origin_choice": 2, "cell": {"a": 4.182, "b": 4.983, "c": 4.462}, "sites": [["Nb", "2a", 0.25, 0.25, 0.1508], ["Ni", "2b", 0.25, 0.75, 0.1787], ["Ni", "4e", 0.25, 0.0006, 0.6591]], "relaxed_in": "HSEsol", "starting_structure": "a measured one from the Crystallography Open Database", "before_relaxation": {"space_group": "Pmmn", "origin_choice": 2, "cell": {"a": 4.25, "b": 5.11, "c": 4.54}, "sites": [["Nb", "2a", 0.25, 0.25, 0.167], ["Ni", "2b", 0.25, 0.75, 0.167], ["Ni", "4e", 0.25, 0, 0.667]]}}, "values": {"volume_Å3_per_atom": 11.62, "density_g_per_cm3": 9.61, "formation_energy_eV_per_atom": -0.27, "band_gap_eV": 0.0, "magnetic_order": "none"}, "measured": ["Measured at an unlisted temperature: a = 4.250 Å, b = 5.110 Å and c = 4.540 Å (Zhurnal Neorganicheskoi Khimii 3, 1626, 1958; COD 1522733). The relaxed volume is 5.7% smaller. In the measured cell, the relaxed fractional coordinates put every atom within 0.08 Å of its measured place."], "notes_on_the_results": {"notes": ["Relaxed NbNi₃: space group Pmmn, 8 atoms in the primitive cell, 11.62 Å³ per atom, 9.61 g/cm³", "Neighbours: Nb has 12 Ni at 2.49 to 2.59 Å [anticuboctahedron]. Ni1 has 8 Ni (2 at 2.48, 4 at 2.54 and 2 at 2.63 Å) and 4 Nb (2 at 2.49 and 2 at 2.56 Å) [anticuboctahedron]. Ni2 has 8 Ni at 2.48 to 2.63 Å and 4 Nb (1 at 2.52, 2 at 2.58 and 1 at 2.59 Å) [anticuboctahedron]. The shortest Nb–Nb distance is 3.52 Å.", "Formation energy: −0.270 eV per atom, from bcc Nb (space group Im-3m) and ferromagnetic fcc Ni (space group Fm-3m).", "Magnetism: no moments. No lower state with moments came from a search in r²SCAN, or from a start with high spins in HSEsol.", "r²SCAN had relaxed the crystal to 12.04 Å³ per atom.", "Band gap (HSEsol): none, so it is a metal."]}, "run_times": {"this_calculation": ["r²SCAN single point, 13 runs (8 atoms): from 12 s (336 k-points, spin-polarised, light settings) to 31 s (896 k-points) on 4 vCPUs, summing to 4.2 min.", "r²SCAN single point (16 atoms, 168 k-points, spin-polarised, light settings): 9 s on 16 vCPUs (AMD EPYC).", "r²SCAN relaxation, 2 runs (8 atoms): 6 s (420 k-points, 5 steps) and 10 s (896 k-points, 4 steps) on 16 vCPUs (AMD EPYC).", "HSEsol single point, 3 runs (8 atoms, 128 k-points): from 43 s to 99 s (spin-polarised) on 16 vCPUs (AMD EPYC), summing to 3.8 min.", "HSEsol relaxation (8 atoms, 128 k-points, 5 steps): 2.8 min on 16 vCPUs (AMD EPYC).", "Together these used 2.2 vCPU-hours."]}}